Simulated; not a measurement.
{"material": "amorphous Ge₂₈Si₈Te₆₄", "family": "selector and phase-change alloys", "design": {"base": "Te", "second": "Ge", "second_percent": 28, "third": "Si", "third_percent": 8, "fourth": null, "fourth_percent": 0}, "nominal_atomic_percent": {"Ge": 28.0, "Si": 8.0, "Te": 64.0}, "method": "One cell of this glass, which learned potentials quenched from the melt and DFT then relaxed. One cell's values scatter about the glass's. The melts were cooled under a load, which was chosen to bring six trial glasses near their measured densities. So fast a quench leaves more disorder than a real glass has, and the composition may really crystallise or unmix. VASP then calculated the cells in r²SCAN+rVV10 at one k-point, without spin. A cell counts as relaxed if no force is over 0.15 eV/Å. A learned potential proposes how the ions follow a strain or a field, and directions in which it slides are pinned. That can leave one cell's modulus a fifth too high. The moduli are Voigt's averages, an upper bound. Neighbours are counted within 0.4 Å of the sum of their covalent radii but not across four-membered rings, and their means are over the atoms. The mean bond length averages each kind of bond's median. The formation energy is from the elements' crystals and molecules, whose runs had their own cutoff and k-meshes, with no correction. The electrons' responses are plain r²SCAN's. The spectrum is of independent electrons on a finer mesh, with the empty bands raised by HSE06's shift. Tauc's line is fitted where α is 100,000 to 400,000 per cm. The index is at 1550 nm, from that spectrum alone. The index leaves out the defects' absorption, below the Tauc gap or under 0.25 eV in r²SCAN. A nearly gapless cell's index can be a fifth from the others'.", "check_against_measurements": {"summary": "Against measurements on chalcogenide films and glasses, this method's mean error, and its root-mean-square error in a change, were: density 3% low and 4% (32 cases, and 1 with no value); Young's modulus 14% low and 20% (32 cases); index 7% high and 11% (18 cases); dielectric constant κ 4% high and 24% (8 cases, and 2 with no value); Tauc gap 22% low and 29% (27 cases). Over amorphous materials of all sorts, they were 1% high and 2% for 50 bond lengths, and 1% high and 13% for 53 coordination numbers. Between like materials the Tauc gap did no better than predicting no change. There were too few cases to judge dielectric constant κ. No formation energy or thermal conductivity was compared.", "properties": {"density": {"bar": "met", "least_change_taken_as_resolved": "10%"}, "Young's modulus": {"bar": "missed, with an error in a change of 20%, against a bar of 13% and 44% for predicting no change", "least_change_taken_as_resolved": "22%"}, "refractive index": {"bar": "missed, with an error in a change of 11%, against a bar of 3.5% and 22% for predicting no change", "least_change_taken_as_resolved": "13%"}, "mean bond length": {"bar": "missed, with an error in a change of 2.7% among films, against a bar of 2% and 22% for predicting no change", "least_change_taken_as_resolved": "4%"}, "mean coordination number": {"bar": "missed, with an error in a change of 13% (15% among films), against a bar of 10% and 69% for predicting no change", "least_change_taken_as_resolved": "17%"}}, "failed": {"Tauc gap, between like materials": "an error in a change of 29%, against a bar of 9% and 24% for predicting no change"}}, "atoms_in_the_cell": {"Ge": 28, "Si": 8, "Te": 64}, "density_g_per_cm3": 5.216, "youngs_modulus_gpa": 23.177, "mean_coordination": 2.68, "mean_bond_length_angstrom": 2.672, "formation_energy_ev_per_atom": 0.037, "static_dielectric_constant": 23.839, "refractive_index": 4.106, "tauc_gap_ev": 0.67, "bulk_modulus_gpa": 17.513, "shear_modulus_gpa": 9.057, "electronic_dielectric_constant": 13.345, "hse06_gap_between_levels_at_gamma_ev": 0.843, "failures": [], "structure_from_the_learned_potential": {"cubic_cell_side_angstrom": 14.724, "positions_angstrom": {"Ge": [[13.483, 13.27, 1.471], [13.94, 12.04, 10.547], [9.563, 6.636, 8.013], [2.512, 5.061, 5.592], [10.243, 11.515, 1.808], [9.712, 6.01, 12.547], [3.955, 4.511, 11.913], [5.641, 0.973, 12.056], [5.13, 13.097, 8.134], [2.244, 14.397, 1.766], [4.849, 0.828, 14.446], [1.976, 13.823, 5.451], [5.443, 6.707, 4.183], [10.934, 2.493, 8.217], [13.252, 5.271, 6.476], [10.687, 3.702, 12.627], [2.78, 10.494, 11.515], [11.365, 14.603, 5.045], [11.612, 8.061, 0.538], [2.192, 8.01, 13.127], [7.254, 3.908, 10.109], [12.454, 0.555, 11.799], [12.934, 7.84, 9.006], [3.808, 3.239, 2.497], [4.216, 11.233, 4.656], [6.304, 10.834, 11.083], [14.462, 4.152, 10.536], [6.906, 9.903, 7.097]], "Si": [[4.031, 2.419, 9.093], [9.592, 4.896, 1.245], [9.811, 4.675, 5.104], [11.91, 13.775, 8.658], [2.384, 7.12, 1.534], [14.652, 8.624, 10.468], [1.151, 7.043, 3.478], [7.084, 12.685, 14.276]], "Te": [[4.837, 7.248, 12.896], [4.485, 12.71, 10.92], [14.414, 0.368, 5.287], [2.912, 7.644, 5.239], [4.338, 10.276, 7.179], [2.868, 1.873, 11.222], [10.915, 10.561, 6.537], [9.834, 2.092, 10.732], [7.69, 10.92, 4.834], [11.448, 7.926, 12.624], [4.732, 8.736, 10.523], [1.303, 6.568, 10.873], [12.249, 5.292, 9.283], [13.608, 0.853, 9.085], [2.44, 13.65, 7.988], [13.135, 12.039, 7.255], [2.455, 1.862, 0.168], [4.635, 12.947, 0.208], [2.936, 9.541, 1.098], [13.769, 9.446, 1.078], [11.958, 5.68, 1.546], [8.114, 6.516, 10.59], [9.449, 1.051, 3.457], [1.274, 4.666, 7.822], [7.434, 10.33, 13.393], [8.125, 6.345, 14.567], [11.634, 14.576, 14.706], [1.031, 6.022, 14.515], [7.458, 1.293, 5.359], [1.364, 10.269, 9.195], [0.344, 14.049, 12.042], [5.313, 9.722, 2.814], [11.355, 11.876, 14.212], [13.995, 10.058, 12.41], [4.567, 5.851, 1.597], [9.668, 2.651, 0.081], [0.586, 4.605, 3.827], [8.071, 12.926, 1.916], [9.861, 14.657, 7.444], [1.667, 11.563, 4.219], [6.404, 3.496, 12.677], [3.714, 0.575, 4.195], [4.877, 4.102, 5.249], [0.808, 12.788, 14.468], [10.71, 9.175, 9.097], [13.921, 8.627, 3.71], [7.078, 7.345, 7.096], [11.169, 12.81, 10.843], [8.027, 14.339, 12.701], [4.715, 4.873, 9.251], [7.956, 11.295, 9.076], [13.274, 3.428, 12.883], [14.586, 0.908, 2.575], [14.421, 7.736, 6.887], [9.474, 9.053, 1.731], [8.069, 4.827, 3.287], [11.727, 12.07, 3.9], [11.007, 6.811, 5.46], [2.159, 2.055, 7.437], [11.527, 2.958, 4.436], [6.099, 1.102, 8.613], [5.792, 13.366, 4.843], [6.097, 1.982, 1.732], [8.636, 3.939, 7.228]]}}, "structure_relaxed_by_dft": {"cubic_cell_side_angstrom": 14.917, "positions_angstrom": {"Ge": [[13.799, 13.445, 1.714], [14.161, 12.286, 10.644], [9.697, 6.694, 8.155], [2.56, 5.087, 5.704], [10.192, 11.621, 1.697], [9.954, 6.138, 12.719], [4.125, 4.674, 12.143], [5.702, 1.272, 12.771], [5.215, 13.221, 8.059], [2.17, 14.596, 1.979], [4.821, 0.855, 0.086], [1.933, 14.107, 5.583], [5.444, 6.785, 4.2], [11.031, 2.583, 8.355], [13.345, 5.316, 6.651], [10.948, 3.811, 12.832], [2.783, 10.574, 11.443], [11.527, 14.553, 5.232], [11.716, 8.223, 0.565], [2.135, 8.128, 13.232], [7.48, 3.893, 10.323], [12.685, 0.509, 12.005], [13.171, 7.957, 9.068], [3.81, 3.338, 2.646], [4.192, 11.427, 4.7], [6.342, 10.846, 11.057], [14.653, 4.294, 10.625], [6.987, 10.006, 7.107]], "Si": [[4.327, 2.362, 9.213], [9.758, 4.958, 1.275], [9.973, 4.695, 5.181], [11.988, 14.06, 8.825], [2.382, 7.235, 1.533], [14.861, 8.813, 10.539], [1.174, 7.13, 3.504], [7.005, 12.875, 14.292]], "Te": [[4.833, 7.302, 12.947], [4.508, 12.691, 10.84], [14.581, 0.552, 5.461], [2.959, 7.689, 5.269], [4.4, 10.391, 7.233], [3.47, 1.418, 11.393], [11.138, 10.649, 6.648], [9.95, 2.254, 10.945], [7.645, 11.106, 4.84], [11.675, 8.093, 12.83], [4.81, 8.717, 10.496], [1.321, 6.732, 10.957], [12.424, 5.433, 9.504], [13.736, 0.903, 9.324], [2.509, 13.77, 8.09], [13.224, 12.338, 7.352], [2.436, 1.834, 0.266], [4.562, 13.154, 14.909], [2.887, 9.686, 1.128], [13.831, 9.642, 1.167], [12.117, 5.811, 1.49], [8.289, 6.538, 10.753], [9.724, 1.001, 3.545], [1.384, 4.717, 7.977], [7.426, 10.521, 13.447], [8.3, 6.39, 14.739], [11.935, 14.614, 0.14], [1.069, 6.131, 14.663], [7.659, 1.26, 5.425], [1.333, 10.425, 9.157], [0.349, 14.261, 12.293], [5.247, 9.857, 2.833], [11.395, 12.017, 14.331], [14.337, 10.288, 12.506], [4.58, 5.963, 1.646], [10.058, 2.692, 0.154], [0.606, 4.693, 3.921], [8.054, 13.121, 1.692], [9.942, 0.051, 7.616], [1.599, 11.838, 4.319], [6.648, 3.675, 12.974], [3.666, 0.655, 4.288], [4.946, 4.142, 5.293], [0.759, 12.901, 14.695], [10.939, 9.309, 9.161], [14.143, 8.735, 3.755], [7.266, 7.439, 7.116], [11.314, 13.042, 11.01], [7.691, 14.496, 12.454], [4.839, 4.857, 9.485], [8.091, 11.319, 9.147], [13.543, 3.47, 12.966], [14.731, 1.001, 2.699], [14.649, 7.711, 6.954], [9.445, 9.139, 1.594], [8.244, 4.877, 3.332], [11.621, 12.147, 3.838], [11.232, 6.804, 5.514], [2.194, 2.069, 7.843], [11.663, 2.935, 4.503], [6.301, 1.065, 8.473], [5.817, 13.547, 4.829], [6.129, 2.007, 1.991], [8.764, 4.029, 7.312]]}}, "run_times": ["melt and quench on a learned NEP in LAMMPS, and an anneal on PET-MAD-S 1.6, 6 runs (100 atoms): 968 to 1,077 s each on 4 vCPUs (AMD EPYC).", "r²SCAN+rVV10 relaxation in VASP, 6 runs (100 atoms): 743 to 1,691 s each on 16 vCPUs (AMD EPYC).", "r²SCAN response to a field in VASP, 3 runs (100 atoms): 1,700 to 3,333 s each on 16 vCPUs (AMD EPYC, Intel Xeon).", "r²SCAN+rVV10 force constants in VASP, 3 runs (100 atoms): 490 to 1,037 s each on 16 vCPUs (AMD EPYC, Intel Xeon).", "r²SCAN+rVV10 elastic constants in VASP, 6 runs (100 atoms): 931 to 1,288 s each on 16 vCPUs (AMD EPYC, Intel Xeon).", "HSE06 levels in VASP, 4 runs (100 atoms): 154 to 281 s each on 16 vCPUs (AMD EPYC, Intel Xeon).", "r²SCAN optical spectrum in VASP, 4 runs (100 atoms): 545 to 1,308 s each on 16 vCPUs (AMD EPYC, Intel Xeon).", "r²SCAN response to a field in VASP, with no result: 4,428 s on 16 vCPUs (Intel Xeon)."]}